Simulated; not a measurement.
{"material": "amorphous SiO₂/largely crystalline HfO₂ with an oxide layer of Ta, at 3.6×10¹⁴ cations/cm²", "family": "thinner and thicker dipole layers between amorphous silica and largely crystalline hafnia", "design": {"dopant": "Ta", "codopant": null, "share": 50, "cations": 4}, "added_cations_1e14_per_cm2": {"Ta": 3.63}, "method": "Learned potentials made this structure. NEP89 quenched the two films, and PET-MAD relaxed them, and then, with every mass set to 25 u, melted the middle of the stack at 5000 K, held it at 3200 K for 4.5 ps, cooled it to 1400 K in 9 ps and then to 100 K, and relaxed it. r²SCAN at 500 eV (PAW, Γ point, dipole correction) then relaxed it for up to 12 steps, towards 0.12 eV/Å. Atoms tagged 0 stayed where the potentials put them, and those tagged 2 moved as one body. The undoped stacks' and crystalline oxides' values were calculated beforehand in the DFT code, with the same PAW files. A threshold shift is the vacuum step of a blank, which is the same stack with a layer of HfO₂, less this stack's. The blank's layer has as many cations as this one. What HSE06 adds to the blank is taken from a blank with eight. No cell was tested for whether bonds still join the silica to the hafnia.", "check_against_measurements": "At this dose the method failed its check. With La, Al and Y, mean shifts from the blank were 0.165 V off, where predicting no shift gives 0.166, though the three came out in the measured order. From the stack with no layer, which wasn't the check's zero, they were 0.05 V off. The measured values were interpolated or scaled from other doses, and the other elements and quantities are unchecked at this one. Measured with Ta alone, in other stacks: about +0.1 V from a cap of unknown dose (Sato et al., VLSI Symposium 2008).", "limits": "There is no silicon channel, gate metal or fixed charge, and the layer was put at the interface by hand. The potentials have no explicit long-range electrostatics. PET-MAD's energies favour large dipoles more than r²SCAN's do, so it probably exaggerates differences between layers. The slab's free faces can set its gap. The melt's height is fixed by an assumed volume for each oxide, which the added thickness mostly repeats.", "note": "This is one small glass. Its step scatters from glass to glass by 0.6 to 1.2 V, depending on the layer, so only the mean of many is a prediction. A state's shares are as the DFT code divides it among the atoms, and another division would give other shares.", "zero_of_the_shifts": "The blank only adds HfO₂ to HfO₂, which should shift nothing, yet its vacuum step lies 0.21 ± 0.05 V from that of the stack with no layer, for an unknown cause. So the zero of these shifts is unsure by about that much, and those from the blank were mostly more negative than the measured ones.", "threshold_shift_of_all_cells_V": {"mean": -0.264, "standard_error": 0.068, "cells": 128, "mean_from_the_stack_with_no_layer": -0.051}, "r2SCAN": {"vacuum_step_hafnia_less_silica_eV": -0.588, "slab_gap_eV": 4.026, "highest_filled_state_shares": {"O": 0.96, "Si": 0.0, "Hf": 0.04, "Ta": 0.0}, "lowest_empty_state_shares": {"O": 0.34, "Si": 0.01, "Hf": 0.11, "Ta": 0.54}, "threshold_shift_V": -0.682, "largest_force_left_eV_per_angstrom": 0.106, "dopants": {"Ta": {"effective_coordination_number": 4.64, "oxygen_bond_angstrom": 1.892, "share_of_its_oxygens_on_Si": 0.29, "share_of_its_oxygens_on_Hf": 0.59}}, "Si_O_Si_bridges": 44, "oxygens_on_one_Si": 8, "O_O_bonds": 0}, "structure_from_the_learned_potentials": {"cell_angstrom": [10.5, 10.5, 28.0], "elements": "O O Si Si O O O O O Si O O O Si Si Si O O Si O Si O O Si O Si O Si O O O O O O O Si Si O Si O Si Si Si O O O Si Si O Si O O O O Si O O Si O O O O O O Si O O O O O Si O Hf O O O O Hf Hf Hf O O O O O Hf O Hf O Hf O O O O Hf Hf O O Hf O O O Hf Hf Hf O O O O Hf O O Hf O O Hf Hf O O O O O O O O Hf O Hf O O O O Hf O O O Hf Hf O Hf O O Hf O O O O O Ta O Ta O O O Ta O Ta O", "tags": "01011100010100111110101100111011011000000010000101000001101110110101001122121222111121212111222212121112122211222112112212211112111212212221121211111111111111", "positions_angstrom": [[4.548, 9.423, 6.185], [9.792, 3.461, 9.28], [1.286, 8.733, 8.794], [0.315, 2.25, 9.713], [5.469, 3.77, 12.606], [1.895, 7.314, 14.282], [8.358, 1.677, 8.355], [8.595, 7.397, 7.648], [8.01, 4.345, 7.46], [4.026, 6.362, 10.137], [7.079, 8.586, 5.695], [10.11, 1.046, 10.55], [4.397, 6.359, 8.572], [4.321, 5.8, 7.075], [3.856, 9.324, 11.391], [2.5, 8.886, 14.046], [9.141, 8.996, 9.82], [6.065, 6.165, 13.344], [9.209, 5.798, 11.526], [0.946, 1.65, 8.337], [9.376, 7.536, 9.072], [2.76, 8.645, 8.106], [5.932, 1.317, 9.58], [3.986, 3.115, 12.347], [8.089, 6.135, 5.469], [7.242, 4.876, 6.115], [9.329, 6.984, 12.603], [4.305, 1.462, 9.659], [2.614, 9.273, 12.453], [6.336, 0.711, 5.213], [3.871, 7.883, 10.635], [2.601, 5.567, 10.336], [6.229, 2.314, 7.252], [5.317, 5.669, 10.868], [8.989, 3.335, 15.863], [0.662, 1.818, 6.726], [0.393, 9.435, 6.119], [3.767, 2.085, 8.187], [6.037, 2.273, 5.655], [2.039, 2.406, 6.15], [8.977, 3.139, 7.924], [6.831, 1.205, 8.253], [10.165, 9.925, 10.728], [0.237, 0.528, 5.82], [6.647, 10.227, 7.632], [4.456, 2.57, 5.514], [3.451, 2.866, 6.769], [9.178, 8.462, 13.259], [1.895, 8.942, 5.677], [1.686, 4.519, 11.194], [9.952, 2.892, 6.641], [6.951, 3.549, 5.143], [3.434, 4.455, 7.051], [9.718, 8.455, 5.526], [8.378, 7.651, 6.061], [3.772, 0.02, 10.243], [1.442, 3.059, 10.521], [3.227, 8.516, 6.532], [1.757, 8.838, 16.957], [0.193, 5.07, 11.589], [8.918, 0.419, 15.801], [3.613, 6.975, 6.205], [4.019, 2.504, 10.862], [7.837, 4.916, 11.85], [6.135, 9.835, 6.134], [8.869, 6.357, 10.044], [0.512, 7.299, 8.97], [9.883, 9.57, 12.269], [0.296, 9.447, 7.732], [5.799, 5.492, 6.509], [6.232, 5.129, 12.088], [1.167, 9.518, 10.192], [1.506, 0.217, 21.327], [5.341, 8.972, 20.848], [7.932, 5.81, 15.753], [0.138, 0.221, 22.8], [1.434, 7.211, 19.262], [9.343, 1.967, 22.428], [1.506, 7.217, 21.326], [9.343, 8.966, 22.43], [6.198, 3.907, 15.438], [1.055, 1.66, 16.769], [1.615, 0.255, 19.252], [4.013, 8.672, 14.575], [5.386, 7.22, 22.806], [7.873, 7.142, 17.352], [8.198, 0.217, 22.856], [4.939, 5.341, 18.847], [2.618, 1.967, 21.044], [0.324, 5.614, 18.639], [2.018, 3.931, 14.968], [8.848, 2.377, 18.276], [0.139, 7.22, 22.801], [8.198, 3.718, 22.854], [4.09, 8.966, 22.431], [6.755, 7.218, 21.332], [5.196, 9.458, 12.309], [0.091, 5.473, 20.843], [2.063, 1.811, 15.118], [7.866, 1.968, 21.044], [4.138, 10.327, 18.39], [8.869, 5.377, 18.19], [7.659, 3.932, 17.333], [1.506, 3.718, 21.327], [5.645, 8.955, 18.773], [8.197, 7.216, 22.857], [5.386, 0.219, 22.805], [7.867, 5.468, 21.043], [5.961, 0.088, 15.002], [4.821, 1.867, 18.269], [7.869, 8.967, 21.044], [5.387, 3.719, 22.806], [4.09, 5.467, 22.432], [3.99, 1.863, 16.317], [3.961, 3.668, 18.533], [4.091, 1.966, 22.433], [7.966, 0.564, 17.727], [1.402, 5.79, 16.929], [0.092, 8.972, 20.844], [5.34, 5.472, 20.849], [4.141, 7.545, 18.61], [0.138, 3.719, 22.799], [2.946, 3.718, 22.854], [6.742, 7.219, 19.198], [0.968, 3.752, 19.078], [0.321, 1.776, 18.62], [6.48, 3.828, 19.109], [6.755, 0.216, 21.333], [6.534, 0.375, 19.199], [7.441, 1.999, 13.889], [9.712, 7.772, 17.352], [2.946, 0.217, 22.855], [10.465, 9.367, 16.395], [0.091, 1.972, 20.842], [2.619, 8.968, 21.04], [9.799, 10.449, 18.133], [9.342, 5.467, 22.429], [6.754, 3.718, 21.332], [5.34, 1.973, 20.848], [5.577, 2.061, 14.943], [1.794, 10.187, 14.764], [2.945, 7.217, 22.854], [2.504, 8.937, 18.684], [2.618, 5.468, 21.042], [7.22, 9.129, 17.479], [4.105, 5.8, 15.606], [0.328, 1.954, 13.979], [9.872, 8.545, 14.691], [2.281, 5.714, 15.336], [6.26, 7.73, 15.582], [6.084, 5.821, 15.229], [2.738, 4.167, 12.414], [7.608, 8.805, 13.39], [6.157, 5.61, 17.324], [9.103, 1.944, 14.706], [3.885, 2.097, 13.637], [5.842, 9.022, 14.103], [6.494, 1.964, 17.019]]}, "structure_after_r2SCAN": {"cell_angstrom": [10.5, 10.5, 28.0], "elements": "O O Si Si O O O O O Si O O O Si Si Si O O Si O Si O O Si O Si O Si O O O O O O O Si Si O Si O Si Si Si O O O Si Si O Si O O O O Si O O Si O O O O O O Si O O O O O Si O Hf O O O O Hf Hf Hf O O O O O Hf O Hf O Hf O O O O Hf Hf O O Hf O O O Hf Hf Hf O O O O Hf O O Hf O O Hf Hf O O O O O O O O Hf O Hf O O O O Hf O O O Hf Hf O Hf O O Hf O O O O O Ta O Ta O O O Ta O Ta O", "tags": "01011100010100111110101100111011011000000010000101000001101110110101001122121222111121212111222212121112122211222112112212211112111212212221121211111111111111", "positions_angstrom": [[4.548, 9.423, 6.185], [9.792, 3.482, 9.268], [1.286, 8.733, 8.794], [0.346, 2.304, 9.703], [5.488, 3.931, 12.679], [2.033, 7.722, 14.279], [8.358, 1.677, 8.355], [8.595, 7.397, 7.648], [8.01, 4.345, 7.46], [4.021, 6.451, 10.132], [7.079, 8.586, 5.695], [10.171, 1.103, 10.56], [4.397, 6.359, 8.572], [4.321, 5.8, 7.075], [3.891, 9.458, 11.323], [2.594, 9.284, 14.017], [9.186, 9.059, 9.819], [6.047, 6.416, 13.288], [9.221, 5.93, 11.579], [0.946, 1.65, 8.337], [9.379, 7.586, 9.076], [2.76, 8.645, 8.106], [5.957, 1.343, 9.585], [4.026, 3.249, 12.289], [8.089, 6.135, 5.469], [7.242, 4.876, 6.115], [9.377, 7.109, 12.662], [4.337, 1.535, 9.644], [2.68, 9.524, 12.399], [6.336, 0.711, 5.213], [3.892, 7.981, 10.624], [2.571, 5.706, 10.319], [6.229, 2.314, 7.252], [5.291, 5.736, 10.881], [9.199, 3.812, 15.741], [0.662, 1.818, 6.726], [0.393, 9.435, 6.119], [3.767, 2.085, 8.187], [6.037, 2.273, 5.655], [2.039, 2.406, 6.15], [8.977, 3.139, 7.924], [6.831, 1.205, 8.253], [10.229, 9.981, 10.72], [0.237, 0.528, 5.82], [6.647, 10.227, 7.632], [4.456, 2.57, 5.514], [3.451, 2.866, 6.769], [9.237, 8.623, 13.269], [1.895, 8.942, 5.677], [1.678, 4.622, 11.159], [9.952, 2.892, 6.641], [6.951, 3.549, 5.143], [3.434, 4.455, 7.051], [9.718, 8.455, 5.526], [8.378, 7.651, 6.061], [3.744, 0.118, 10.165], [1.474, 3.167, 10.457], [3.227, 8.516, 6.532], [1.931, 9.329, 16.878], [0.188, 5.157, 11.593], [9.154, 0.879, 15.646], [3.613, 6.975, 6.205], [4.12, 2.629, 10.817], [7.837, 5.069, 11.905], [6.135, 9.835, 6.134], [8.854, 6.458, 10.092], [0.512, 7.299, 8.97], [10.044, 9.637, 12.269], [0.296, 9.447, 7.732], [5.799, 5.492, 6.509], [6.238, 5.304, 12.12], [1.211, 9.543, 10.17], [1.703, 0.772, 21.204], [5.538, 9.526, 20.725], [8.083, 6.278, 15.675], [0.334, 0.776, 22.677], [1.655, 7.755, 19.15], [9.54, 2.521, 22.304], [1.702, 7.772, 21.203], [9.54, 9.52, 22.307], [6.374, 4.371, 15.349], [1.246, 2.203, 16.665], [1.806, 0.807, 19.127], [4.124, 9.204, 14.54], [5.583, 7.775, 22.683], [8.084, 7.614, 17.272], [8.394, 0.771, 22.732], [5.098, 5.826, 18.735], [2.815, 2.522, 20.92], [0.453, 6.2, 18.56], [2.291, 4.362, 14.881], [9.033, 2.858, 18.148], [0.335, 7.774, 22.678], [8.394, 4.272, 22.731], [4.287, 9.52, 22.308], [6.951, 7.772, 21.209], [5.268, 9.662, 12.158], [0.287, 6.028, 20.72], [2.232, 2.247, 15.014], [8.063, 2.522, 20.921], [4.36, 10.868, 18.28], [9.014, 5.834, 18.111], [7.864, 4.412, 17.196], [1.702, 4.272, 21.203], [5.86, 9.484, 18.641], [8.394, 7.771, 22.734], [5.583, 0.774, 22.682], [8.063, 6.023, 20.92], [6.178, 0.563, 14.748], [5.058, 2.394, 18.149], [8.065, 9.521, 20.921], [5.583, 4.274, 22.683], [4.287, 6.021, 22.309], [4.212, 2.351, 16.193], [4.125, 4.172, 18.397], [4.288, 2.52, 22.31], [8.178, 1.049, 17.571], [1.546, 6.2, 16.87], [0.288, 9.526, 20.72], [5.537, 6.026, 20.726], [4.356, 8.097, 18.503], [0.334, 4.273, 22.676], [3.142, 4.273, 22.731], [6.966, 7.769, 19.083], [1.119, 4.3, 18.967], [0.507, 2.331, 18.51], [6.618, 4.291, 18.961], [6.952, 0.771, 21.21], [6.768, 0.895, 19.065], [7.674, 2.492, 13.763], [9.959, 8.162, 17.399], [3.142, 0.771, 22.732], [10.624, 9.772, 16.314], [0.287, 2.527, 20.718], [2.816, 9.522, 20.917], [10.006, 10.924, 17.979], [9.539, 6.022, 22.305], [6.951, 4.272, 21.209], [5.536, 2.527, 20.725], [5.759, 2.53, 14.793], [1.789, 10.561, 14.674], [3.142, 7.772, 22.73], [2.712, 9.485, 18.588], [2.815, 6.022, 20.919], [7.437, 9.614, 17.316], [4.27, 6.282, 15.703], [0.55, 2.443, 13.831], [9.828, 8.781, 14.745], [2.468, 6.136, 15.321], [6.376, 8.197, 15.431], [6.208, 6.279, 15.203], [2.766, 4.267, 12.336], [7.685, 9.056, 13.218], [6.362, 6.122, 17.26], [9.323, 2.422, 14.579], [3.955, 2.245, 13.571], [5.958, 9.446, 13.967], [6.704, 2.413, 16.846]]}, "run_times": ["melt and quench of 2 cells with the learned potential PET-MAD, 64 runs (158 atoms): 1,997 to 5,531 s each on 4 vCPUs (AMD EPYC, Intel Xeon).", "r²SCAN relaxation, 128 runs (158 atoms): 118 to 1,079 s each on 16 vCPUs (AMD EPYC, Intel Xeon).", "HSE06 single point, 4 runs (158 atoms): 459 to 984 s each on 16 vCPUs (AMD EPYC, Intel Xeon)."]}